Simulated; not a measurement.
{"series": "Crystals of M(C12H20N)(C7H7) (C12H20N is CC(C)(C)c1ccc(C(C)(C)C)[n-]1; C7H7 is C1=CC=C[CH-]C=C1)", "what_changes": "the metal M, or the crystal's form", "about": "These values are gathered from the members' own records, and the series may have further members that aren't given here. A pair of members is compared in the methods that have both. The methods disagree on it if two put it in opposite orders, each by more than any stated margin, and it's otherwise too close to tell if one is within that margin. Signs are counted likewise. A percentage is null where the mean size is within the margin. Agreement between methods doesn't show that they're right.", "quantities": [{"quantity": "the static energy of sublimation, in kJ/mol", "methods_and_checks": ["Plane-wave PAW DFT in VASP 6.6.1, at 520 eV, without spin–orbit coupling. rev-vdW-DF2 relaxed the crystal, with its cell and in its starting symmetry unless a mode at Γ proved clearly unstable, and the free molecule. r²SCAN-D4, r²SCAN+rVV10 and, in all but the dearest crystals, PBE0-D4 are single points on those structures. The compound is taken to stay this crystal and to evaporate whole: melting, other crystal forms, the loss of a ligand and decomposition weren't calculated, so a value doesn't show that it can be sublimed. In a check against measurements, rev-vdW-DF2 met our marks for enthalpies and temperatures, but missed our mark for changes between like compounds. They're mostly halides, carbonyls, cyclopentadienyls and β-diketonates, with no amide or alkoxide. Some vibrations, single points and gases' shapes were redone after its first scores. On 69 measured crystals the enthalpy's mean error was 13% in rev-vdW-DF2, 13% in r²SCAN-D4, 19% in r²SCAN+rVV10 and 11% in PBE0-D4, with biases of +8%, +3%, +17% and +3%. Part of that is the measurements', as two of one compound differ by 13% on average, in the 39 that have several. In rev-vdW-DF2 the change between 92 like pairs was off by 14 kJ/mol (81% of its mean size), with the right sign in 40 of the 53 changes of 10 kJ/mol or more. On 29, the kelvins at which a measured pressure is reached were off by 8%, 12%, 8% and 12%, in that order of methods, and the pressures by a mean 1.0, 1.6, 1.0 and 1.7 powers of ten. For the 16 metal-organics, hypothetical packings included, log10 of the calculated pressure over the measured one averaged +1.2, +1.9, +0.1 and +2.4, and 9 M(acac)3's entropies of sublimation were 12 to 20% too high, which r²SCAN+rVV10's high enthalpies offset. Hypothetical packings were off by 24% in 25 enthalpies and 15% in 6 temperatures, in rev-vdW-DF2. The worst temperature, ZrBr4's, was off by -44%."], "members": [{"member": "Ti(C12H20N)(C7H7) in P2_1/c, hypothetical, packed as its analogue in COD 7022359", "rev-vdW-DF2": 119.9, "r²SCAN-D4": 104.2, "r²SCAN+rVV10": 123.9, "PBE0-D4": 99.0}, {"member": "Zr(C12H20N)(C7H7) in P2_1/c, COD 7022359", "rev-vdW-DF2": 123.0, "r²SCAN-D4": 105.5, "r²SCAN+rVV10": 127.0, "PBE0-D4": 100.4}, {"member": "Hf(C12H20N)(C7H7) in P2_1/c, hypothetical, packed as its analogue in COD 7022359", "rev-vdW-DF2": 123.4, "r²SCAN-D4": 105.4, "r²SCAN+rVV10": 127.1, "PBE0-D4": 100.7}], "agreement": {"margin": 2.0, "all methods": {"on_each_member's_sign": {"agree": 3, "disagree": 0}, "on_each_pair's_order": {"agree": 0, "disagree": 0, "too_close_to_tell": 3}}, "r²SCAN-D4 against rev-vdW-DF2": {"on_each_member's_sign": {"agree": 3, "disagree": 0}, "on_each_pair's_order": {"agree": 0, "disagree": 0, "too_close_to_tell": 3}, "mean_difference": -17.1, "mean_absolute_difference_as_percent_of_the_mean_size": 14.0, "mean_absolute_difference_in_changes_between_members_as_percent_of_their_mean_size": 65.7}, "r²SCAN+rVV10 against rev-vdW-DF2": {"on_each_member's_sign": {"agree": 3, "disagree": 0}, "on_each_pair's_order": {"agree": 2, "disagree": 0, "too_close_to_tell": 1}, "mean_difference": 3.9, "mean_absolute_difference_as_percent_of_the_mean_size": 3.2, "mean_absolute_difference_in_changes_between_members_as_percent_of_their_mean_size": 8.6}, "PBE0-D4 against rev-vdW-DF2": {"on_each_member's_sign": {"agree": 3, "disagree": 0}, "on_each_pair's_order": {"agree": 0, "disagree": 0, "too_close_to_tell": 3}, "mean_difference": -22.1, "mean_absolute_difference_as_percent_of_the_mean_size": 18.1, "mean_absolute_difference_in_changes_between_members_as_percent_of_their_mean_size": 51.4}}}]}